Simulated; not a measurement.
{"fragment": "BHI2", "formula": "BHI2", "face": "Mo(321)", "about": "Part of a network of reactions for the thermal atomic layer deposition of Mo on itself. The slab was cut from the crystal at rev-vdW-DF2's lattice (a = 3.149 Å), and is 8.2 Å thick, with its lowest 45% of atoms held. It has narrow (110) terraces, between close-packed steps. In rev-vdW-DF2's tests of this slab with Cl, CO and an adatom, a finer k-mesh than the energies' moved an energy of adsorption by up to 0.02 eV (0.9%), a wider cell (where the site was the same) by 0.010 eV (0.5%), and more held layers by 0.007 eV (0.4%), where the percentages are of those energies' mean size.", "method": "Plane-wave PAW DFT. rev-vdW-DF2 made the structures and vibrations, from starts that learned potentials proposed, and r²SCAN+rVV10, optB88-vdW and RPBE are single points on those structures. optB88-vdW is close kin to rev-vdW-DF2, so their agreement shows little, and RPBE has no dispersion, so it binds large fragments too weakly. A star marks what is adsorbed. Each fragment is alone in its cell on a clean face, where a film that grows is crowded and rough. Energies are electronic, with no zero-point energy unless they say so. The slab is Mo66, with its lowest 30 atoms held, in a cell of 1.11 nm² by 27.5 Å, with a dipole correction. Its k-mesh is 2×2 shifted for structures and 3×3 for energies, which are extrapolated from a Gaussian smearing of 0.2 eV. Each energy had a search for lower electronic states. rev-vdW-DF2's also tested for a magnet, and the other methods have spin only where it found one. Free molecules and solids were relaxed in rev-vdW-DF2 too, in cells and meshes of their own, and each method has one cutoff for them and the slab. Atoms count as bonded within 1.22 times the sum of their covalent radii plus 0.1 Å, and hollows of different stacking aren't told apart. Wavenumbers are with the slab held still, so by the reduced mass the stretch of a bond to one of its atoms is too low, by up to about half where that atom is much the lighter.", "search": "The learned potential PET-MAD relaxed 112 starts, which were made by docking it at random sites. It then tried 64 changes to the lowest. Another learned potential relaxed 144 more starts. DFT relaxed 5 of the proposed structures.", "known_errors": ["Against 9 binding energies of H, O and small molecules on Ru, Rh and Ir, derived from measurements, the mean absolute error was 0.33 eV (29% of the mean size) in rev-vdW-DF2, 0.49 (43%) in r²SCAN+rVV10, 0.33 (29%) in optB88-vdW and 0.29 (25%) in RPBE. In rev-vdW-DF2, all of them were too strong. RPBE's error is mostly that of NH₃ and two alkanes, which it binds too weakly or not at all. In rev-vdW-DF2, 7 differences between them of over 0.2 eV (0.61 on average) were 25% off, and 100% had the right sign. So rev-vdW-DF2 missed our pass mark (0.2 eV and 25%, with differences under 50% off and 85% right in sign). Trends between faces are barely tested. No measured case had a halogen, a precursor or a large ligand, or was on Mo or a compound.", "A random 75 early fragments were searched again, about three times as hard and from another seed. In rev-vdW-DF2 that found a state over 0.1 eV lower (3% of a mean formation energy) in 6 of them, by at most 0.8 eV. The larger ones among them had had about 50 to 65 starts on PET-MAD, where later ones have 112."], "first_starts_that_became_something_else_on_PET-MAD": {"BH* + 2 I*": 104, "BHI* + I*": 4}, "adsorption_energy_eV": {"reaction": "BHI2(g) → BHI2*", "rev-vdW-DF2": -1.4, "r²SCAN+rVV10": -1.57, "optB88-vdW": -1.42, "RPBE": -0.53, "range": "1.04 eV, 85% of their mean size (0.17 eV without RPBE)", "signs": "agree"}, "formation_energy_eV": {"reaction": "2 HI(g) + BH3(g) → BHI2* + 2 H2(g)", "rev-vdW-DF2": -2.66, "r²SCAN+rVV10": -2.83, "optB88-vdW": -2.68, "RPBE": -1.68, "range": "1.15 eV, 47% of their mean size (0.17 eV without RPBE)", "signs": "agree"}, "desorption": {"about": "Whole, by detailed balance with an ideal gas, assuming that every collision sticks with no barrier, on 15 sites a nm². It may react sooner. The adsorbate's atoms vibrate harmonically on a rigid slab, with imaginary modes and those under 50 cm⁻¹ raised to that, which understates the entropy of what is loosely bound.", "°C": [200, 300, 400], "rev-vdW-DF2_zero_point_change_on_adsorbing_eV": 0.0, "free_energy_of_adsorption_at_10_Pa_eV": {"rev-vdW-DF2": [-0.1, 0.15, 0.41], "r²SCAN+rVV10": [-0.28, -0.02, 0.23], "optB88-vdW": [-0.13, 0.13, 0.38], "RPBE": [0.76, 1.02, 1.27]}, "log10_rate_constant_per_s": {"rev-vdW-DF2": [2.6, 5.0, 6.7], "r²SCAN+rVV10": [0.7, 3.5, 5.4], "optB88-vdW": [2.3, 4.8, 6.5], "RPBE": [11.8, 12.6, 13.1], "range": [11.1, 9.1, 7.7], "range_without_RPBE": [1.9, 1.5, 1.3]}}, "in_rev-vdW-DF2": {"bonded": "I to 1 Mo (×2)", "bonds_to_the_slab_Å": {"I1–Mo(s)": [2.83], "I4–Mo(s)": [2.84]}, "own_bonds_Å": {"I1–B2": 2.15, "B2–H3": 1.19, "B2–I4": 2.13}, "bader_charge_e": -0.15, "bader_charges_e": {"I1": -0.23, "B2": 0.87, "H3": -0.57, "I4": -0.21}, "work_function_eV": {"clean": 4.45, "with_it": 4.04}, "d_band_centre_of_the_bonded_atoms_when_clean_eV": -0.15, "largest_move_of_a_slab_atom_Å": 0.11, "wavenumbers_cm-1": "16 24 26 85 89 107 134 450 467 593 854 2629", "structure_Å": "I1 0.00 0.00 2.80; B2 1.93 -0.26 3.70; H3 2.14 0.13 4.81; I4 3.50 -1.15 2.54; Mo(s) 0.48 -0.33 0.03; Mo(s) 2.57 -2.19 0.07"}, "doubts": ["Some of these results are doubtful; see the notes after them."], "notes_on_the_results": {"doubts": ["In DFT 3 of its 5 starts didn't stay whole, and the lowest of those became BH* + 2 I*, so this minimum may be a high and short-lived one, whose energy is no guide to how strongly the face binds it."]}, "run_times": ["a search for a fragment's poses with the learned potential PET-MAD (70 atoms): 385 s on 16 vCPUs (AMD EPYC).", "relaxations with a learned potential, and not DFT (70 atoms): 38 s on one shared H100.", "rev-vdW-DF2 relaxation of a slab, 6 runs (66 to 70 atoms): 29 to 511 s each on 16 vCPUs (AMD EPYC, Intel Xeon).", "rev-vdW-DF2 single point on a slab, with a search for lower electronic states, 3 runs (66 to 70 atoms): 27 to 326 s each on 16 vCPUs (AMD EPYC).", "r²SCAN+rVV10 single point on a slab, with a search for lower electronic states, 2 runs (66 to 70 atoms): 168 to 185 s each on 16 vCPUs (AMD EPYC).", "optB88-vdW single point on a slab, with a search for lower electronic states, 2 runs (66 to 70 atoms): 40 to 57 s each on 16 vCPUs (AMD EPYC).", "RPBE single point on a slab, with a search for lower electronic states, 2 runs (66 to 70 atoms): 35 to 63 s each on 16 vCPUs (AMD EPYC).", "rev-vdW-DF2 force constants of an adsorbate by finite differences in the DFT code (70 atoms): 381 s on 16 vCPUs (AMD EPYC)."]}